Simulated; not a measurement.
{"formula": "Ca2MgAu3", "space_group": "P-3m1", "property": "orbital make-up of the electronic states", "method": {"name": "r²SCAN, with Löwdin's projections of the states", "program": "our DFT code", "known_error": "In our tests on 61 crystals, our DFT code and VASP agreed within 0.05 eV on a centre and 1 point on a share nine times in ten, but another choice of orbitals often changes a share by 10 to 60% of itself, and typically moves a centre by 0.1 eV, or by 0.3 for an early metal's d and 0.7 for a metal's p."}, "notes": ["Our DFT code projects the states on free atoms' orbitals, made orthogonal by Löwdin's method, and our own script averages over energy, so counts and shares are approximate.", "A shell's centre is the mean energy of the middle 80% of its filled states, over all its element's atoms, and its marks are the means around their 10% and 90% points. Its count includes its share of the bonds, so a formally empty shell has one too.", "Energies are from the Fermi level, and states are counted down to −12 eV. A shell may have gaps between its marks, so its centre is a mean and needn't be a level. Weight in a distant band can pull a mark far out, and the centre too.", "Densities of states are of both spins, and are converged to about 5%, except beside narrow peaks and in dips. Those at the Fermi level are averaged over about 0.1 eV, so beside a steep edge they take in its tail.", "The empty d shell of Ca is projected on for the shares, and not for the counts.", "The d shell of Ca is wide enough to take in part of the neighbours' states, so its weight at the Fermi level can be too high.", "These states are calculated without spin–orbit coupling, which would split Au 5d."], "caution": "Some of these results are doubtful; see the notes after them.", "structure": {"cell": {"a": 4.993, "c": 12.059}, "sites": [["Ca", "1a", 0, 0, 0], ["Ca", "1b", 0, 0, 0.5], ["Ca", "2d", "1/3", "2/3", 0.1781], ["Mg", "2d", "1/3", "2/3", 0.6628], ["Au", "2c", 0, 0, 0.2539], ["Au", "2d", "1/3", "2/3", 0.4263], ["Au", "2d", "1/3", "2/3", 0.9043]], "relaxed_in": "r²SCAN", "starting_structure": "a calculated one from the Alexandria database"}, "values": {"filled_shells": {"Au 5d": {"electrons_per_atom": 9.8, "centre_eV": -4.74, "lower_mark_eV": -5.4, "upper_mark_eV": -3.9}}, "states_at_the_fermi_level_per_eV_per_atom": 0.51, "mean_states_per_eV_per_atom_in_ranges_from_the_fermi_level": {"−1.5 to 0 eV": 0.28, "−0.3 to 0 eV": 0.45, "0 to 0.3 eV": 0.53, "0 to 1.5 eV": 0.45}, "shares_at_the_fermi_level_percent": {"Ca 3d": 39, "Au 5d": 4, "the rest": 57}, "states_at_the_fermi_level_per_eV_per_atom_of_its_element": {"Ca 3d": 0.6, "Au 5d": 0.042}}, "ground_state": {"method": "r²SCAN", "program": "our DFT code", "energy_above_hull_meV_per_atom": 50, "magnetic_order": "none"}, "notes_on_the_results": {"notes": ["Within 1.5 eV of the Fermi level the density of states, per eV and atom and averaged over about 0.1 eV, is highest (0.54) at +0.10 eV. Within 1.5 eV of the Fermi level it is lowest (0.14) at −1.35 eV.", "The rest of the states lies in shells that aren't named, such as most elements' outer s, or in no orbital, as between the atoms. At the Fermi level it is so large that the named shells are a poor description. Most metals' empty p shells aren't projected on, so their neighbours' counts and shares take in part of that weight."]}, "run_times": {"this_property": ["Our DFT code, r²SCAN single point with density of states, 2 runs (12 atoms, 192 k-points, 1,350-point k-mesh for the density of states): 21 s each on 16 vCPUs (AMD EPYC).", "Of these, the runs added for the analysis of the shells (methods run: r²SCAN) used 5.6 vCPU-minutes.", "Of these, the runs added for the analysis of the Fermi level (methods run: r²SCAN) used 5.6 vCPU-minutes.", "A calculation may also rest on runs that weren't added for it."]}}